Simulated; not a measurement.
{"formula": "RuTa2(P2O7)3", "space_group": "P2_1/c", "property": "relaxed structure and formation energy", "method": {"name": "r²SCAN", "program": "dft", "known_error": "On oxides and halides in our tests, it missed measured formation enthalpies by 0.07 eV per atom and volumes by 1% on average. Its competing phases and elements may have used any of our builds. Put on one zero, their energies agreed within 0.13 meV per atom in nine of ten, but about one magnetic run in fifty ended in another state."}, "notes": ["A learned potential took the relaxation's first steps, and DFT finished it. No distortion of lower symmetry was looked for, except any that an order of spins or orbitals brings, so the crystal may be unstable against one.", "The values with spin–orbit coupling rest on a further run, with no atom moved. All the others leave it out.", "The hull is built from a list of measured and predicted phases of these elements, in the same method. Most of those were relaxed by a learned potential and then loosely by DFT, which in a few left the potential's cell as it was.", "In our tests the cohesive energies of 22 transition metals missed by 0.4 eV per atom on average, and a compound carries its elements' errors in proportion.", "A label such as P1 counts that element's sites, in the structure's order.", "The formation energy is relative to hcp Ru, bcc Ta, black P (measured enthalpies usually start from red P or else from white P, which lies higher) and O₂ molecules.", "Our list of phases has no other structure of this formula, so none was compared.", "With spin–orbit coupling a gap in r²SCAN is usually too narrow, so it needn't be nearer the real one than the gap without."], "caution": "Some of these results are doubtful; see the notes after them.", "structure": {"cell": {"a": 6.553, "b": 7.927, "c": 16.564, "beta": 112.35}, "sites": [["Ru", "2a", 0, 0, 0], ["Ta", "4e", 0.2933, 0.0242, 0.3332], ["P", "4e", 0.1832, 0.6048, 0.3405], ["P", "4e", 0.2067, 0.1158, 0.5191], ["P", "4e", 0.4493, 0.6073, 0.6656], ["O", "2c", 0, 0, 0.5], ["O", "4e", 0.007, 0.5747, 0.2479], ["O", "4e", 0.1505, 0.5013, 0.4085], ["O", "4e", 0.1767, 0.2187, 0.0541], ["O", "4e", 0.2032, 0.7036, 0.8565], ["O", "4e", 0.2343, 0.1186, 0.4309], ["O", "4e", 0.2746, 0.6387, 0.5789], ["O", "4e", 0.3643, 0.5755, 0.7387], ["O", "4e", 0.3841, 0.2465, 0.3059], ["O", "4e", 0.4014, 0.0192, 0.5853], ["O", "4e", 0.409, 0.5581, 0.3308]], "relaxed_in": "r²SCAN", "before_relaxation": {"source": "a guess, made by putting other elements into another crystal's structure, and relaxing or resizing it with learned potentials", "space_group": "P2_1/c", "cell": {"a": 6.561, "b": 7.96, "c": 16.662, "beta": 112.46}, "sites": [["Ru", "2a", 0, 0, 0], ["Ta", "4e", 0.2953, 0.0218, 0.3335], ["P", "4e", 0.1824, 0.6036, 0.3408], ["P", "4e", 0.2063, 0.1159, 0.5174], ["P", "4e", 0.4504, 0.6084, 0.6661], ["O", "2c", 0, 0, 0.5], ["O", "4e", 0.0035, 0.5725, 0.2492], ["O", "4e", 0.152, 0.5016, 0.409], ["O", "4e", 0.1783, 0.2184, 0.0519], ["O", "4e", 0.2019, 0.7053, 0.8556], ["O", "4e", 0.2316, 0.1174, 0.4293], ["O", "4e", 0.2731, 0.6384, 0.5802], ["O", "4e", 0.3681, 0.577, 0.7397], ["O", "4e", 0.3848, 0.2448, 0.3065], ["O", "4e", 0.4021, 0.0198, 0.5833], ["O", "4e", 0.4075, 0.5563, 0.3304]]}}, "values": {"formation_energy_eV_per_atom": -2.387, "energy_above_hull_meV_per_atom": 2, "cohesive_energy_eV_per_atom": 5.79, "band_gap_eV": 0.43, "gap_is_direct": false, "least_direct_gap_eV": 0.46, "density_g_per_cm3": 4.11, "volume_Å3_per_atom": 13.26, "magnetic_order": "none", "formation_energy_with_spin_orbit_eV_per_atom": -2.386, "band_gap_with_spin_orbit_eV": 0.32, "least_direct_gap_with_spin_orbit_eV": 0.35, "dimensions_of_bonding": 3, "is_polar": false, "nearest_neighbours_Å": {"P–O": 1.47, "Ta–O": 1.95, "Ru–O": 2.09}, "neighbours": {"Ru": "6 O (4 at 2.09 and 2 at 2.10 Å) [RuO₆ octahedron, angles 85 to 95°]", "Ta": "6 O at 1.95 to 1.98 Å [TaO₆ octahedron]", "P1, P2 and P3": "4 O at 1.47 to 1.59 Å", "O1": "2 P at 1.57 Å (180° apart)", "O2, O5, O6, O8, O9 and O10": "1 P at 1.53 to 1.55 Å and 1 Ta at 1.95 to 1.98 Å (P–O–Ta 148 to 165°)", "O3, O4 and O7": "1 P at 1.47 to 1.48 Å and 1 Ru at 2.09 to 2.10 Å (P–O–Ru 133 to 143°)", "O11": "2 P at 1.59 Å (138° apart)"}, "lowest_mixture_of_other_formulas": [{"formula": "TaO(PO4)", "space_group": "Pnma", "share_of_atoms": 0.467, "formation_energy_eV_per_atom": -2.812, "structure_is_from": "the Materials Project"}, {"formula": "RuP3O9", "space_group": "P-1", "share_of_atoms": 0.365, "formation_energy_eV_per_atom": -2.009, "structure_is_from": "the Materials Project"}, {"formula": "P2O5", "space_group": "Pnma", "share_of_atoms": 0.16, "formation_energy_eV_per_atom": -2.118, "structure_is_from": "the Materials Project"}, {"formula": "Ru3P2", "space_group": "P-3m1", "share_of_atoms": 0.009, "formation_energy_eV_per_atom": -0.557, "structure_is_from": "Alexandria"}], "energy_above_that_mixture_meV_per_atom": 2}, "notes_on_the_results": {"notes": ["With a gap as narrow as this crystal's, r²SCAN can put the wrong valley lowest, as it does in Ge.", "Through its 6 O, Ru shares corners with 6 P. Through its 6 O, Ta shares corners with 6 P. Through its 4 O, each P shares corners with 1 Ru, 2 Ta and 1 P (P–O–P 138 to 180°).", "The relaxed crystal is itself among the listed phases, one built by analogy with a form of MnTa₂P₆O₂₁.", "No moments survive from a start with parallel spins.", "The band gap is indirect, from the zone-boundary point k = (0.5, 0.5, −0.5) to the zone-boundary point k = (0.5, 0, 0). The least direct gap lies at the zone-boundary point k = (0.5, 0, 0). Here k is in the reciprocal axes of the conventional cell.", "Its band edges weren't searched for again with spin–orbit coupling, so its gap with that may be too wide.", "In r²SCAN, a gap as narrow as this crystal's is often half the real one, or less."]}, "run_times": {"relaxation_and_ground_state": ["The learned potential PET-MAD, first guess at the structure, which DFT may not use (60 atoms): 29 s on 4 vCPUs (AMD EPYC).", "r²SCAN single point, 4 runs (60 atoms): from 13 s (18 k-points) to 30 s (64 k-points) on 16 vCPUs (AMD EPYC), summing to 92 s.", "r²SCAN relaxation (60 atoms, 24 k-points, 8 steps): 36 s on 16 vCPUs (AMD EPYC).", "r²SCAN single point with band energies, 3 runs (60 atoms, 32 k-points): from 26 s (bands at 21 k-points) to 41 s (bands at 72 k-points) on 16 vCPUs (AMD EPYC), summing to 95 s.", "r²SCAN+SOC single point with band energies (60 atoms, 18 k-points, bands at 10 k-points): 49 s on 16 vCPUs (AMD EPYC).", "Together these used 74 vCPU-minutes."]}}